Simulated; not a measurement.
{"material": "amorphous Hf₃₈Si₃₂Y₃₀ oxynitride with 24% N", "family": "amorphous high-κ oxides", "design": {"base": "Y", "second": "Hf", "second_percent": 38, "third": "Si", "third_percent": 32, "fourth": null, "fourth_percent": 0, "nitrogen": 24}, "nominal_atomic_percent": {"Hf": 14.33, "N": 14.95, "O": 47.34, "Si": 12.07, "Y": 11.31}, "method": "One cell of this glass, which learned potentials quenched from the melt and DFT then relaxed. One cell's values scatter about the glass's. Springs kept the hot anions from pairing. So fast a quench leaves more disorder than a real glass has, and the composition may really crystallise or unmix. VASP then calculated the cells in r²SCAN+rVV10 at one k-point, without spin. A cell counts as relaxed if no force is over 0.15 eV/Å. A learned potential proposes how the ions follow a strain or a field, and directions in which it slides are pinned. That can leave one cell's modulus a fifth too high. The moduli are Voigt's averages, an upper bound. Neighbours are counted within 1.32 times the cation's usual distance to its three nearest anions, and their means are over the cations. The mean bond length averages each kind of bond's median. The formation energy is from the elements' crystals and molecules, whose runs had their own cutoff and k-meshes, with no correction. The electrons' responses are plain r²SCAN's. The spectrum is of independent electrons on a finer mesh, with the empty bands raised by HSE06's shift. Tauc's line is fitted where α is 30,000 to 200,000 per cm, and no gap is given where it ends well below the cells' lowest transitions. The index is at 633 nm, from ε∞ in a finite field, with that spectrum's dispersion.", "check_against_measurements": {"summary": "Against measurements on dense films and bulk glasses of oxides and oxynitrides, this method's mean error, and its root-mean-square error in a change, were: density 1% low and 5% (45 cases); Young's modulus 18% low and 21% (29 cases); index 1% high and 3% (34 cases); dielectric constant κ 3% low and 37% (76 cases); Tauc gap 13% low and 23% (31 cases, and 1 with no value). Over amorphous materials of all sorts, they were 1% high and 2% for 50 bond lengths, and 1% high and 13% for 53 coordination numbers. No formation energy or thermal conductivity was compared.", "properties": {"density": {"bar": "met", "least_change_taken_as_resolved": "12%"}, "Young's modulus": {"bar": "missed, with an error in a change of 21% (23% among films), against a bar of 11% and 64% for predicting no change", "least_change_taken_as_resolved": "26%"}, "refractive index": {"bar": "missed, with an error in a change of 4.1% among films, against a bar of 3.5% and 19% for predicting no change", "least_change_taken_as_resolved": "7%"}, "dielectric constant κ": {"bar": "missed, with an error in a change of 37% (45% among films), against a bar of 15% and 90% for predicting no change", "least_change_taken_as_resolved": "57%"}, "Tauc gap": {"bar": "missed, with an error in a change of 23%, against a bar of 9% and 39% for predicting no change", "least_change_taken_as_resolved": "26%"}, "mean bond length": {"bar": "missed, with an error in a change of 2.7% among films, against a bar of 2% and 22% for predicting no change", "least_change_taken_as_resolved": "4%"}, "mean coordination number": {"bar": "missed, with an error in a change of 13% (15% among films), against a bar of 10% and 69% for predicting no change", "least_change_taken_as_resolved": "17%"}}}, "atoms_in_the_cell": {"Hf": 14, "N": 15, "O": 46, "Si": 12, "Y": 11}, "density_g_per_cm3": 6.262, "youngs_modulus_gpa": 119.206, "mean_coordination": 5.568, "mean_bond_length_angstrom": 2.093, "formation_energy_ev_per_atom": -3.02, "static_dielectric_constant": 17.92, "refractive_index": 2.04, "tauc_gap_ev": 4.187, "bulk_modulus_gpa": 94.725, "shear_modulus_gpa": 46.195, "electronic_dielectric_constant": 4.022, "hse06_gap_between_levels_at_gamma_ev": 4.368, "failures": [], "structure_from_the_learned_potential": {"cubic_cell_side_angstrom": 10.875, "positions_angstrom": {"Hf": [[7.199, 6.8, 1.183], [2.535, 1.013, 8.602], [4.738, 1.931, 0.473], [0.215, 3.165, 6.685], [8.867, 5.554, 4.168], [6.142, 3.982, 5.887], [2.986, 4.626, 8.369], [4.091, 10.16, 6.147], [1.657, 3.266, 0.557], [3.452, 2.421, 5.996], [6.114, 0.37, 8.602], [6.16, 4.917, 9.172], [2.507, 0.759, 2.878], [1.63, 4.941, 3.87]], "N": [[9.631, 4.431, 5.78], [7.268, 4.574, 7.472], [4.299, 1.04, 7.447], [2.487, 6.594, 4.639], [1.73, 4.855, 10.074], [5.061, 5.607, 5.06], [1.958, 9.382, 4.004], [8.147, 0.016, 4.683], [1.901, 4.858, 1.911], [9.052, 0.982, 2.01], [10.243, 10.01, 10.221], [1.518, 10.284, 1.554], [5.207, 9.437, 7.833], [4.31, 8.245, 5.227], [0.416, 1.479, 0.039]], "O": [[0.675, 0.998, 7.713], [7.953, 9.507, 2.619], [7.387, 8.238, 6.73], [7.85, 0.766, 7.408], [8.737, 7.751, 0.39], [0.792, 1.926, 2.679], [5.319, 5.479, 2.053], [10.702, 5.468, 3.533], [4.417, 0.36, 2.191], [0.967, 7.309, 8.917], [5.953, 2.95, 9.961], [8.594, 5.608, 2.149], [3.419, 7.839, 10.552], [9.185, 6.453, 7.523], [2.298, 9.838, 7.118], [2.698, 0.813, 5.002], [7.462, 9.391, 9.09], [7.029, 4.546, 4.016], [6.768, 7.03, 3.342], [4.85, 2.746, 4.674], [2.188, 2.874, 7.625], [3.14, 2.392, 1.683], [6.176, 8.499, 0.816], [1.741, 3.414, 5.217], [5.093, 0.207, 10.355], [6.243, 2.414, 1.717], [5.43, 10.63, 4.765], [10.002, 8.885, 6.97], [7.816, 1.058, 10.131], [3.661, 7.876, 2.455], [8.925, 7.411, 4.948], [3.461, 6.407, 7.284], [2.147, 10.355, 9.879], [7.254, 5.181, 10.779], [4.294, 5.192, 9.788], [0.407, 7.823, 2.063], [10.455, 9.998, 3.576], [7.347, 2.359, 5.423], [10.099, 5.826, 9.937], [4.576, 3.861, 7.217], [6.261, 6.967, 8.81], [0.928, 5.048, 7.646], [10.157, 3.426, 1.136], [9.672, 3.501, 8.212], [3.092, 2.384, 10.03], [9.961, 1.522, 5.941]], "Si": [[0.824, 9.212, 2.709], [10.451, 1.839, 1.57], [8.969, 10.646, 3.228], [0.804, 10.639, 0.007], [3.064, 8.086, 3.956], [8.916, 4.726, 7.296], [6.503, 8.401, 8.175], [3.864, 6.628, 5.687], [8.352, 1.172, 5.886], [8.966, 7.738, 6.514], [5.862, 5.673, 3.568], [0.615, 5.703, 9.135]], "Y": [[6.771, 8.906, 4.524], [10.577, 5.91, 1.308], [8.026, 9.956, 0.437], [4.209, 9.389, 0.891], [3.471, 6.069, 0.882], [9.669, 1.012, 8.968], [9.762, 8.024, 9.349], [6.252, 1.4, 3.657], [0.566, 10.33, 5.862], [7.832, 3.028, 0.482], [2.89, 8.272, 8.597]]}}, "structure_relaxed_by_dft": {"cubic_cell_side_angstrom": 10.807, "positions_angstrom": {"Hf": [[7.108, 6.677, 1.118], [2.515, 0.951, 8.481], [4.674, 1.991, 0.447], [0.205, 3.092, 6.616], [8.708, 5.538, 4.053], [6.119, 3.88, 5.8], [2.925, 4.406, 8.512], [4.183, 10.175, 6.175], [1.56, 3.272, 0.617], [3.417, 2.505, 5.899], [6.065, 0.758, 8.606], [6.01, 4.939, 8.934], [2.541, 0.784, 2.917], [1.373, 5.034, 3.944]], "N": [[9.627, 4.439, 5.619], [7.244, 4.602, 7.306], [4.311, 1.17, 7.37], [2.486, 6.559, 4.638], [1.647, 4.942, 10.16], [5.011, 5.522, 5.01], [1.971, 9.335, 4.023], [8.164, 10.649, 4.765], [1.796, 4.791, 2.038], [8.948, 0.983, 2.13], [10.221, 9.913, 10.261], [1.622, 10.243, 1.584], [5.306, 9.585, 7.864], [4.287, 8.171, 5.376], [0.387, 1.449, 0.124]], "O": [[0.615, 0.961, 7.694], [7.774, 9.475, 2.617], [7.346, 8.211, 6.695], [7.852, 0.789, 7.423], [8.754, 7.613, 0.535], [0.769, 1.842, 2.775], [5.237, 5.422, 1.987], [10.504, 5.855, 3.427], [4.448, 0.446, 2.142], [0.976, 7.296, 8.817], [5.885, 2.779, 9.63], [8.436, 5.294, 1.992], [3.368, 7.803, 10.497], [9.187, 6.431, 7.403], [2.367, 9.885, 7.165], [2.654, 0.84, 5.038], [7.664, 9.082, 9.106], [6.925, 4.393, 3.926], [6.8, 6.85, 3.296], [4.84, 2.648, 4.576], [2.132, 2.782, 7.527], [3.065, 2.38, 1.647], [6.132, 8.397, 0.748], [1.703, 3.456, 5.165], [5.044, 0.265, 10.305], [6.196, 2.512, 1.618], [5.388, 10.527, 4.643], [9.977, 8.869, 6.897], [7.775, 1.065, 10.13], [3.779, 7.908, 2.547], [8.787, 7.396, 4.877], [3.43, 6.233, 7.307], [2.195, 10.34, 9.879], [7.121, 5.155, 10.537], [4.251, 5.058, 9.888], [0.703, 7.746, 1.876], [10.374, 9.766, 3.454], [7.327, 2.258, 5.358], [9.969, 5.785, 9.796], [4.57, 3.878, 7.199], [6.012, 6.97, 8.635], [0.968, 4.94, 7.668], [10.125, 3.389, 1.196], [9.593, 3.494, 8.074], [3.015, 2.508, 9.883], [9.932, 1.487, 5.825]], "Si": [[0.919, 9.115, 2.666], [10.363, 1.789, 1.662], [8.903, 10.495, 3.258], [0.855, 10.57, 0.067], [3.105, 8.067, 4.032], [8.893, 4.738, 7.145], [6.504, 8.432, 8.149], [3.836, 6.518, 5.726], [8.332, 1.087, 5.867], [8.922, 7.739, 6.435], [5.775, 5.549, 3.509], [0.603, 5.71, 9.073]], "Y": [[6.694, 8.76, 4.507], [10.468, 5.926, 1.232], [7.946, 9.848, 0.448], [4.171, 9.377, 0.857], [3.331, 6.091, 0.973], [9.619, 0.938, 8.993], [9.692, 7.988, 9.304], [6.281, 1.344, 3.514], [0.588, 10.282, 5.825], [7.838, 3.173, 0.481], [2.971, 8.145, 8.499]]}}, "run_times": ["melt and quench on the learned potential PET-MAD-S 1.6 (with VASP's single points, to correct its pressure), 6 runs (98 to 101 atoms): 4,198 to 5,145 s each on 4 vCPUs (Intel Xeon).", "r²SCAN+rVV10 relaxation in VASP, 6 runs (98 to 101 atoms): 398 to 972 s each on 16 vCPUs (AMD EPYC, Intel Xeon).", "r²SCAN response to a field in VASP, 4 runs (98 to 101 atoms): 1,410 to 1,757 s each on 16 vCPUs (AMD EPYC).", "r²SCAN+rVV10 force constants in VASP, 4 runs (98 to 101 atoms): 646 to 1,360 s each on 16 vCPUs (AMD EPYC).", "r²SCAN+rVV10 elastic constants in VASP, 6 runs (98 to 101 atoms): 787 to 1,191 s each on 16 vCPUs (AMD EPYC, Intel Xeon).", "HSE06 levels in VASP, 4 runs (98 to 101 atoms): 176 to 293 s each on 16 vCPUs (AMD EPYC, Intel Xeon).", "r²SCAN optical spectrum in VASP, 4 runs (98 to 101 atoms): 579 to 806 s each on 16 vCPUs (AMD EPYC)."]}